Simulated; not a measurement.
{"formula": "Ag2AlBS4", "space_group": "I-4", "property": "point defect", "of": {"defect": "interstitial H"}, "method": {"name": "r²SCAN supercell at one k-point, searched from several starting structures in PBEsol, corrected for its size, and set against HSE06's band edges", "program": "VASP 6.6.1, with our DFT code for the band edges and the permittivity, and pydefect 0.10.1 for the correction", "known_error": "Hydrogen's levels were 0.07 eV from measured ones on average in eight semiconductors, though in wide gaps it came out deep where a shallow state is also seen; formation energies were 0.5 eV off for Schottky and Frenkel pairs, nearly all in halides, and a like calculation of neutral oxygen vacancies was 0.8 eV off."}, "notes": ["Charges from +1 to −1 were calculated, in a supercell of 48 atoms whose images lie 10.0 Å apart. There, at one mean-value k-point, away from Γ, VASP relaxed eleven defect structures with PBEsol, and then, with r²SCAN, the best at each charge that the defect held. A relaxation stops, often at its first step in the second functional, once it is predicted to gain under 4 meV more in the first or 8 meV in the second, and that gain is counted. One that runs out of steps may have up to 50 meV left. The size correction (after Kumagai and Oba) uses a static permittivity of 8.0 to 8.7 by axis.", "H₂ is taken as no richer than at 1000 K and 1 bar, and all else is at 0 K. Steam and hydrogen's other gaseous compounds are counted only as solids at 0 K, so in a crystal that hydrogen reduces easily the true formation energy is higher.", "Only its likeliest places were calculated, so a lower one may have been missed. Only the nearest neighbours are listed, so longer bonds may be left out. HSE06 often makes so wide a gap too narrow, by a few tenths of an eV or, in the widest, by over 2 eV, so levels may lie further from one edge or both than is given, and one just inside the true gap may be missed. The edges' error also passes into the formation energies of charged states, and of those with a shallow or localised carrier.", "The remaining notes are on the crystal's structure and ground state.", "r²SCAN puts Cu's and Ag's filled d levels too high, so such a compound's gap is typically 0.6 to 1.1 eV too narrow, and can close."], "values": {"host_band_gap_eV": 3.23, "stable_charges": [1, -1], "transition_levels": [{"charges": "+1/-1", "above_valence_band_eV": 1.45, "below_conduction_band_eV": 1.78}], "formation_energy_with_fermi_level_at_valence_band_top_eV": {"+1": 0.39, "0": 2.48, "-1": 3.29}, "formation_energy_with_fermi_level_in_mid_gap_eV": 1.68, "growth_for_these_energies": {"favours_the_defect": "most", "chemical_potentials_from_elements_at_0_K_eV": {"H": -0.71}, "in_equilibrium_with": ["H₂ gas at 1000 K and 1 bar"]}}, "structure": {"cell": {"a": 5.59, "c": 9.546}, "sites": [["Ag", "2a", 0, 0, 0], ["Ag", "2c", 0, 0.5, 0.25], ["Al", "2b", 0, 0, 0.5], ["B", "2d", 0, 0.5, 0.75], ["S", "8g", 0.1821, 0.2784, 0.6353]], "relaxed_in": "r²SCAN", "starting_structure": "a calculated one from the Alexandria database"}, "ground_state": {"method": "r²SCAN", "program": "our DFT code", "energy_above_hull_meV_per_atom": 28, "magnetic_order": "none"}, "notes_on_the_results": {"notes": ["Aligned by the mean electrostatic potential, HSE06's valence-band top lies 0.53 eV below r²SCAN's, and its conduction-band bottom 0.16 eV above r²SCAN's, whose gap is 2.54 eV with the supercell's settings. Unless it is said below, a deep level stays put while those edges move, so its depth changes by that edge's shift.", "The level (+1/−1) takes more than one electron at once (negative U), and there the charge 0 lies 0.64 eV higher.", "At a charge of +1, it has 1 S at 1.37 Å. At a charge of −1, it has 1 B at 1.20 Å, and one B atom has moved 1.1 Å towards it."]}, "run_times": {"this_property": ["Our DFT code, r²SCAN single point (8 atoms, 4×4×4 k-mesh): 12 s on 4 vCPUs (AMD EPYC 7R43).", "Our DFT code, HSE06 single point with band energies (8 atoms, 4×4×4 k-mesh, bands at 1 k-point): 19 s on 16 vCPUs (Intel Xeon).", "Our DFT code, r²SCAN single point with band energies (8 atoms, 128 k-points, bands at 4 k-points): 8 s on 4 vCPUs (Intel Xeon Platinum 8488C).", "Our DFT code, r²SCAN DFPT Γ-point phonons, permittivity and Born charges with their ground state (8 atoms, 5×5×5 k-mesh, further k-points of its own for the field's response): 19 s on 16 vCPUs (AMD EPYC).", "pydefect, finite-size charge corrections, 18 runs: 2 to 4 s each on 4 vCPUs, summing to 55 s.", "Its runs, timed or not, include those on the perfect crystal, and any on an element, but not those behind its hull of competing phases."]}}